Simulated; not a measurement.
{"formula": "Sr2Ca2Mg", "space_group": "I4/mmm", "property": "Bader charges", "method": {"name": "r²SCAN, with Bader's analysis of the density", "program": "our DFT code", "known_error": "In our tests on over 100 crystals, our DFT code's and VASP's mean charges of an element differed by 0.01 e in the median, and by about 0.3 e at most, in perchlorates, where our DFT code's match a calculation with all the electrons."}, "notes": ["A Bader charge is not an oxidation state: in a salt it's usually smaller, and in an alloy it also counts how the atoms share the space.", "Our own script averages the atoms' charges, and gives any maximum of the density on a bond between two like atoms of a non-metal or metalloid to those atoms.", "Electrons between the atoms, as in an electride, count as an atom's unless the density has a maximum there."], "structure": {"cell": {"a": 4.169, "c": 24.983}, "sites": [["Sr", "4e", 0, 0, 0.4163], ["Ca", "4e", 0, 0, 0.1988], ["Mg", "2a", 0, 0, 0]], "relaxed_in": "r²SCAN", "starting_structure": "a calculated one from the Alexandria database"}, "values": {"mean_charges_e": {"Sr": 1.03, "Ca": -0.26, "Mg": -1.55}, "mean_basin_volumes_Å3": {"Sr": 29.0, "Ca": 51.6, "Mg": 55.8}}, "ground_state": {"method": "r²SCAN", "program": "our DFT code", "energy_above_hull_meV_per_atom": 40, "magnetic_order": "none"}, "run_times": {"this_property": ["Our DFT code, r²SCAN single point with Bader charges (5 atoms, 400 k-points): 13 s on 4 vCPUs (AMD EPYC)."]}}